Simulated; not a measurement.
{"property": "XPS core-level shifts at a defect", "host": "rhombohedral LaAlO₃", "formula": "LaAlO3", "space_group": "R-3c", "defect": "Hf on a site of Al next to an interstitial H", "symbol": "Hf_Al–H_i(0)", "charge": 0, "series": ["Core-level shifts of Hf in rhombohedral LaAlO₃", "Core-level shifts of the host's atoms around a guest on a site of Al next to an interstitial H in rhombohedral LaAlO₃"], "method": "Every value is calculated by DFT, and not measured, in the plane-wave PAW program VASP 6.6.1. The cell has 160 sites, on a lattice from r²SCAN in our DFT code, with one mean-value k-point, a cutoff of 410 eV and the PAW files Al_GW, H, Hf_sv_GW, La and O. The start is the lowest state of this charge in an earlier search of many sites, shapes and spins, in r²SCAN and HSE06. Its relaxation is in the meta-GGA r²SCAN, as a closed shell. That state's bonds, charges and core levels are used to choose at most three atoms, within 5.5 Å of the defect. On that structure, r²SCAN, the screened hybrid HSE06 and the GGA PBEsol give each one's binding energy as the difference of two total energies (ΔSCF), without and with a whole core hole. Its electron leaves the cell, the valence electrons relax, and the atoms and the other core electrons are held. The hole has no spin, and there is no spin–orbit coupling. Such an energy holds a constant of the PAW file, so only its shift is given, from a reference in the same supercell. Our own code aligns each cell with the perfect one by its far atoms' core levels, and takes out the potential of a charged defect's images, as Kumagai and Oba's point charges (Phys. Rev. B 89, 195205) in the crystal's calculated static permittivity. Bader charges are from critic2, with the smooth valence density summed in the whole density's basins, so they can differ from all-electron ones. The warm-ups start from neutral atoms' density, which in a charged cell draws a harmless warning from VASP's mixer (BRMIX).", "definitions": "A positive shift is to a higher binding energy. It's that between two peaks of one sample, with one Fermi level, in the limit of few defects. A defect that moves the Fermi level also moves all the peaks together, which isn't counted. A charged defect's own potential is counted, with no screening by free carriers or by a nearby defect of the other sign. The initial-state part is from the Kohn–Sham core level in the ground state, and the screening part is the rest, which is negative where the electrons screen the hole better than at the reference. The final state is the one that an SCF with a closed shell reached, and there are no satellites, widths or intensities. Few atoms lie beside a dilute defect, so a shift doesn't show that its peak could be seen. A small v is a vacancy.", "lab_check": "This method missed its lab check, whose mark was a mean miss of 25%. On 36 shifts of a host's atom with one or two known bonds changed, r²SCAN's mean miss was 0.63 eV, or 56% of the measured shifts' mean size (59% in HSE06 and 52% in PBEsol). Of the 34 that were measured at 0.3 eV or more, it gave 33 the right sign and 1 almost no shift, but it gave the smaller shift of Si–H in silicon the wrong sign. All are lines of O, C, Si, Ge or As, so no metal's line was checked, and none was measured at a lone defect in a bulk crystal. They are of the same bond at a surface, at an interface or in a film, where its strain, screening and charge differ. Our shift was too large in 13 of the 14 where our defect was charged (mostly O–H), and too small in 15 of the 22 where it was neutral. On 6 shifts between two forms of a guest, mostly in heavily doped or implanted samples, r²SCAN's mean miss was 2.55 eV (89%), with every sign right. Most of that miss is from two shifts in SiO₂ between forms of opposite charge, which it made about 2.5 times too large.", "known_error": "In our tests in r²SCAN, a cell about twice as large moved 35 shifts at 16 charged defects by a mean 0.02 eV (1.5% of their mean size) and at most 0.08, and 12 shifts at 6 neutral ones by a mean 0.04 eV (6%) and at most 0.15, at a deep defect in silicon. A cutoff of 600 eV with harder PAW files for the light elements moved 20 shifts by a mean 0.01 eV (0.7%). Like atoms' core levels in the perfect cells differ by up to 0.04 eV, and mostly by under 0.01, so a shift of under 0.1 eV means little. Searching 61 defects again, with three times the random moves, found a lower state at 7 of their 183 stable charges (4%).", "notes": ["H has no core level.", "In our tests on a few gas molecules, this PAW file for Hf, with its frozen core, made Hf 4f shifts from the HfO₂ molecule's line about 0.3 eV (19%) larger than all-electron ΔSCF's in PySCF."], "lines": [{"line": "Hf 4f", "atom": "Hf1", "which": "the defect's own Hf", "neighbours_in_r²SCAN": "1 H at 1.88 Å and 6 O at 2.02 to 2.10 Å", "Bader_charge_in_r²SCAN_e": 2.48, "against": "the line of Hf_Al(+1) in the same crystal", "shift_eV": {"r²SCAN": -0.44, "HSE06": -0.5, "PBEsol": -0.41}, "agreement_between_methods": "The three methods agree on the sign. They span 0.09 eV, or 20% of their mean size.", "parts_in_r²SCAN_eV": {"initial_state": -0.3, "screening": -0.14}, "alignment_and_images_included_in_r²SCAN_eV": -0.11, "reference_sites_in_r²SCAN": [{"neighbours": "6 O at 2.02 Å", "Bader_charge_e": 2.52}]}, {"line": "O 1s", "atom": "O5", "which": "the O whose bonds the defect changes most, or one of several such, which is on or near a site of its own, 2.1 Å from the nearest part of the defect", "neighbours_in_r²SCAN": "1 Al at 1.85 Å, 1 Hf at 2.07 Å and 3 La at 2.33 to 3.12 Å", "Bader_charge_in_r²SCAN_e": -1.42, "against": "the line of O in the perfect crystal", "shift_eV": {"r²SCAN": -0.24, "HSE06": -0.25, "PBEsol": -0.22}, "agreement_between_methods": "The three methods agree on the sign. They span 0.03 eV, or 13% of their mean size.", "parts_in_r²SCAN_eV": {"initial_state": -0.12, "screening": -0.12}, "alignment_and_images_included_in_r²SCAN_eV": 0.08, "reference_sites_in_r²SCAN": [{"neighbours": "2 Al at 1.90 Å and 4 La at 2.52 to 2.85 Å", "Bader_charge_e": -1.55}]}, {"line": "O 1s", "atom": "O3", "which": "of the O at and around the defect, the one with the largest initial-state shift, which is on or near a site of its own, 2.0 Å from the nearest part of the defect", "neighbours_in_r²SCAN": "1 Al at 1.85 Å, 1 Hf at 2.02 Å and 4 La at 2.55 to 3.00 Å", "Bader_charge_in_r²SCAN_e": -1.45, "against": "the line of O in the perfect crystal", "shift_eV": {"r²SCAN": 0.29, "HSE06": 0.3, "PBEsol": 0.26}, "agreement_between_methods": "The three methods agree on the sign. They span 0.04 eV, or 14% of their mean size.", "parts_in_r²SCAN_eV": {"initial_state": 0.4, "screening": -0.11}, "alignment_and_images_included_in_r²SCAN_eV": 0.08, "reference_sites_in_r²SCAN": [{"neighbours": "2 Al at 1.90 Å and 4 La at 2.52 to 2.85 Å", "Bader_charge_e": -1.55}]}], "structure_in_r²SCAN": {"shape": "One Hf lies on a 6-fold site of Al, with 1 H at 1.88 Å and 6 O at 2.02 to 2.10 Å. One H lies between the sites, with 1 Hf at 1.88 Å, 4 O at 2.08 to 2.39 Å and 2 La at 2.15 Å. Those two atoms are 1.88 Å apart.", "largest_force_eV_per_Å": 0.03, "triplet_above_the_closed_shell_at_this_structure_and_k_point_eV": 4.13, "nearest_and_most_shifted_atoms": {"columns": "atom, x, y and z (Å from the defect's middle), Bader charge (e), and initial-state shift (eV; Al 2p, Hf 4f, La 3d and O 1s) from its own site in the perfect crystal, or for one of the defect's own atoms from its reference", "rows": ["Hf1 0.474 -0.270 -0.768 +2.48 -0.30", "H2 -0.474 0.270 0.768 -0.52 –", "O3 -1.029 0.330 -1.970 -1.45 +0.40", "O4 2.043 -0.905 0.330 -1.45 +0.39", "O5 0.814 1.655 -0.091 -1.42 -0.12", "O6 -0.807 -1.661 0.075 -1.42 -0.11", "O7 0.748 -1.956 -1.987 -1.46 +0.01", "O8 1.821 0.500 -2.180 -1.46 +0.00", "La9 0.565 -0.337 2.552 +2.09 -0.26", "La10 -2.269 1.329 0.231 +2.09 -0.26", "O11 -2.028 -0.384 2.438 -1.55 -0.01", "O12 -0.867 2.077 2.290 -1.55 +0.00", "Al13 -2.168 -1.929 1.299 +2.52 -0.09", "Al14 0.582 2.857 1.292 +2.52 -0.09", "O15 -3.384 -0.937 0.184 -1.55 -0.01", "O16 1.813 1.853 2.380 -1.55 -0.01", "La17 0.553 2.875 -2.057 +2.13 -0.30", "La18 0.585 -3.523 0.216 +2.13 -0.31", "O19 -2.417 -3.510 0.236 -1.54 -0.25", "O20 2.041 3.723 0.389 -1.54 -0.25"]}, "references": {"Hf_Al(+1)": "One Hf lies on a 6-fold site of Al, with 6 O at 2.02 Å."}, "primitive_cell_Å": ["-2.6844 1.5498 4.3704", "-2.6844 -1.5498 -4.3704", "0.0000 -3.0997 4.3704"], "supercell_matrix": [[-1, 1, -1], [-1, 1, 3], [3, 1, -1]], "nearest_image_Å": 13.1}, "run_times": ["r²SCAN relaxation in VASP, with core levels and a triplet's single point, 2 runs (160 to 161 atoms): 1,157 to 2,916 s each on 16 vCPUs (AMD EPYC, Intel Xeon).", "r²SCAN relaxation of the perfect cell in VASP, with core levels (160 atoms): 335 s on 16 vCPUs (Intel Xeon).", "r²SCAN single point in VASP, and its Bader charges in critic2, 3 runs (160 to 161 atoms): 338 to 770 s each on 16 vCPUs (AMD EPYC, Intel Xeon).", "r²SCAN single points without a core hole and with each, in VASP, from a semilocal warm-up, 3 runs (160 to 161 atoms): 639 to 2,946 s each on 16 vCPUs (AMD EPYC, Intel Xeon).", "HSE06 single point without a core hole, in VASP, from a semilocal warm-up, 3 runs (160 to 161 atoms): 1,939 to 3,213 s each on 16 vCPUs (AMD EPYC).", "HSE06 single point with a core hole, in VASP, from a semilocal warm-up, 5 runs (160 to 161 atoms): 1,308 to 2,768 s each on 16 vCPUs (AMD EPYC, Intel Xeon).", "PBEsol single points without a core hole and with each, in VASP, from a semilocal warm-up, 3 runs (160 to 161 atoms): 439 to 1,161 s each on 16 vCPUs (AMD EPYC, Intel Xeon).", "PBEsol single point without a core hole, in VASP, from a semilocal warm-up (160 atoms): 353 s on 16 vCPUs (AMD EPYC)."]}